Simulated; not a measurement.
{"formula": "Ti2RhZn", "space_group": "P4/mmm", "property": "optical response and colour of a metal", "method": {"name": "r²SCAN", "program": "dft", "known_error": "In our tests on 21 metals, its reflectance near 633 nm missed the measured one by 4 percentage points in the median, but by 19 to 28 in copper, TiN and AuAl₂, and in an earlier test by 38 in VN."}, "notes": ["The spectrum is that of independent particles, without local fields or spin–orbit coupling. The free electrons' damping isn't calculated, but taken as 0.1 eV. The transitions between bands are smeared by 0.1 eV, and their lifetimes, which would smooth peaks and dips, are left out.", "A reflectance is a flat surface's at normal incidence, and the colour is that of its mirror reflection in daylight. They and ε are means over polarisations. The film is free-standing and has that mean ε, and the sunlight is AM1.5G. The sphere is far smaller than the wavelength, and a value for a range is a mean over photon energy. The dip is the lowest clear local minimum from 390 to 750 nm, and its place is only rough.", "The lowest plasmon is taken as the first energy at which ε₁ rises through zero with an ε₂ under 2, or under 5 if that zero is sharp. The strongest peak of energy loss can lie far higher. Over 8 eV ε₁ often grazes zero, so the plasmon can be many eV wide, and another zero could have counted. Its energy hasn't been tested against measurement."], "structure": {"cell": {"a": 3.135, "c": 6.098}, "sites": [["Ti", "2g", 0, 0, 0.2454], ["Rh", "1c", 0.5, 0.5, 0], ["Zn", "1d", 0.5, 0.5, 0.5]], "relaxed_in": "r²SCAN", "starting_structure": "a calculated one from the Alexandria database"}, "values": {"unscreened_plasma_energy_of_free_electrons_eV": 4.21, "least_unscreened_plasma_energy_over_polarisations_eV": 3.29, "polarisation_of_plasmon_and_onset": "across c", "lowest_plasmon_eV": 13.81, "interband_onset_eV": null, "reflectance_percent": {"450 nm": 44, "550 nm": 50, "633 nm": 56, "650 nm": 57}, "permittivity_at_633_nm": {"ε1": -2.8, "ε2": 20}, "dip_in_reflectance": {"wavelength_nm": 400, "reflectance_percent": 42}, "interband_ε2": {"0.5 eV": 60, "0.75 eV": 40, "1 eV": 30, "1.25 eV": 27, "1.5 eV": 26, "2 eV": 19, "3 eV": 13, "5 eV": 9.4}, "plasmonic_quality_−ε1/ε2_at_633_nm": 0.14, "colour_CIELAB": {"L*": 77, "a*": 3, "b*": 8, "C*": 8}, "sunlight_absorbed_by_an_opaque_piece_percent": 43, "daylight_through_a_10_nm_film_percent": 28, "width_of_hyperbolic_range_eV": 0.0, "absorption_of_a_small_sphere_in_water_um2_per_um3": {"400 to 700 nm": 16, "700 to 1350 nm": 5.3}, "mean_interband_ε2_from_800_to_2500_nm": 34}, "ground_state": {"method": "r²SCAN", "program": "dft", "energy_above_hull_meV_per_atom": 76, "magnetic_order": "none"}, "notes_on_the_results": {"notes": ["The free electrons' plasma energy is 4.21 eV (4.6 across c and 3.3 along c). The plasmon is given for light polarised across c, where the crystal conducts best. That polarisation's ε₁ first rises through zero at 1.31 eV, but with an ε₂ of 22 that is too damped to count as a plasmon. The lowest zero that is sharp, or has little loss, is the plasmon at 13.81 eV.", "Up to 8 eV, the mean ε₂ of the transitions between bands has local peaks of 19 at 4.0 eV and 11 at 5.2 eV. For light polarised across c, the ε₂ of the transitions between bands is already over 1 at 0.3 eV, the lowest energy that is looked at, so no onset is given. A clear window, in which it stays under 1 just above the plasmon, is looked for only where the plasmon lies under 5 eV.", "The absorption of a small sphere of it in water has no strong, clear peak between 0.5 and 5 eV, but rises to 55 μm² per μm³ by 5 eV. The sphere's plasmon needs ε₁ near −3.5 and a small ε₂.", "From 0.65 eV to 1.26 eV, ε₁ is negative for one polarisation and positive for another, and that is the widest of several such stretches. But to count as hyperbolic it has to be larger in size than ε₂ in both, and no such range is 0.05 eV wide. Within that stretch it comes nearest at 1.08 eV, where ε is −12 + 23i across c and 5.3 + 39i along c."]}, "run_times": {"this_property": ["r²SCAN single point with independent-particle optics (4 atoms, 968 k-points, 484-point k-mesh for the optics, 62 bands, k·p interpolation between the k-points): 31 s on 4 vCPUs (AMD EPYC)."]}}